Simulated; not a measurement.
{"formula": "Mg4Pd7Ga6", "space_group": "Im-3m", "property": "plasma frequency and Fermi velocity", "method": {"name": "r²SCAN", "program": "The DFT code and BoltzTraP2 26.3.1", "known_error": "In our tests on 28 metals, its plasma frequencies missed the measured ones by 13% in the median and were mostly too high, most of all in the magnets Fe and FeSn, at 1.7 and 2.6 times the measured."}, "notes": ["BoltzTraP2 interpolated the bands from 84 irreducible k-points. The sums over the Fermi surface are at 300 K, without spin–orbit coupling. The plasma frequency is Drude's, unscreened. All electrons are taken to have one mean free path λ, which isn't calculated. Correlations that make electrons heavier are left out."], "structure": {"cell": {"a": 8.184}, "sites": [["Mg", "8c", 0.25, 0.25, 0.25], ["Pd", "2a", 0, 0, 0], ["Pd", "12d", 0.25, 0, 0.5], ["Ga", "12e", 0.3104, 0, 0]], "relaxed_in": "r²SCAN", "starting_structure": "a calculated one from the Alexandria database"}, "values": {"plasma_frequency_eV": 5.45, "rms_fermi_velocity_1e5_m_per_s": 7.5, "resistivity_times_mean_free_path_1e-16_ohm_m2": 13.0}, "ground_state": {"method": "r²SCAN", "program": "dft", "energy_above_hull_meV_per_atom": 21, "magnetic_order": "none"}, "notes_on_the_results": {"notes": ["On their own k-mesh, these sums have 0.33 states per eV and atom at the Fermi level."]}, "run_times": {"this_property": ["r²SCAN single point with band energies (17 atoms, 6×6×6 k-mesh, bands at 20 k-points): 20 s on 4 vCPUs (Intel Xeon).", "r²SCAN single point with band energies, 4 runs (17 atoms, 6×6×6 k-mesh): from 10 s (bands at 47 k-points) to 42 s (bands at 320 k-points) on 16 vCPUs (AMD EPYC), summing to 99 s.", "BoltzTraP2, band interpolation and Boltzmann transport, 3 runs (17 atoms, 6 bands): from 6 s (20 irreducible k-points) to 8 s (84 irreducible k-points) on 4 vCPUs (AMD EPYC), summing to 21 s.", "Together these used 29 vCPU-minutes."]}}